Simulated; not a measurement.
{"title": "The residual resistivity of Ir (fcc) with Ru on sites of Ir, 5.8 for each 100 of all its sites", "composition, at.%": {"Ir": 94.2, "Ru": 5.8}, "the perfect crystal": "Ir (fcc), Fm-3m (225)", "series": ["The residual resistivity of Ir (fcc) with Ru on sites of Ir", "The residual resistivity of Ir (fcc) with defects, about 6 for each 100 of all the crystal's sites", "The residual resistivity of metals with Ru on sites of the host, about 6 for each 100 of all the crystal's sites"], "method": "The Kubo–Greenwood formula, summed by our own script on the levels and velocities of plane-wave PAW DFT in VASP 6.6.1, in r²SCAN, PBEsol and LDA, all on structures that PBEsol relaxed at 400 eV on 2×2×2 k-points. Each method has one self-consistent run on each cell, on 8 other inequivalent k-points, at 400 eV, with a Gaussian smearing of 0.1 eV and the PBE PAW datasets Ru and Ir. The runs have no spin, and no moments were tried. A periodic cell conducts perfectly by itself, so each one's conductivity, as a mean over directions, was summed with an added scattering rate η of 0.1 to 0.5 eV (a Lorentzian's half width), and fitted to 1/(ρ + aη) + cη. The result is the cells' mean ρ, and the extrapolation is our own. The atoms are at rest, so it leaves out phonons, as well as grain boundaries, surfaces, spin–orbit coupling and localisation beyond the cell.", "structures found by": "Three supercells of different shapes each had 208 Ir sites. In each, 12 random Ir atoms were replaced by Ru. Each cell was shaken and relaxed on the learned potential PET-MAD, and PBEsol then relaxed its atoms and its cell. The disorder is frozen in, and wasn't annealed. We didn't calculate whether the crystal would hold so much, or would hold it in this form, so a real film may instead have other defects, clusters or a second phase.", "our tests": "We compared about 680 of our results with about 3 defects for each 100 sites, in PBEsol, with the dilute limit by another method and program, which they needn't match exactly. In hosts with ample carriers, about 530 defects with no spin gave a median of 0.99 times that limit, with four fifths between 0.78 and 1.22 times, and all between 0.3 and 2.5. Another 70 weak scatterers, whose limit is under 5 µΩ·cm, gave 0.8 to 2.3 times, and 34 that were run with spin 0.2 to 1.9. In semimetals and other hosts with few carriers, 46 gave 0.1 to 3.3 times. That leaves out the cases that we call unresolved and ten whose guests lay in another place, and no larger amount was compared. The functionals share these errors, so their spread is no bound on them.", "lab check": "This method narrowly passed its lab check on crystals. r²SCAN (or PBEsol, for three with moments) was off by a factor of 1.32 on average, where our limit for passing is 1.35, against the measured residual resistivities of 21 crystals with 2 to 26% of vacancies or solutes. It gave 0.6 to 1.3 times the measured value, but 3.5 times for one nitride whose perfect crystal is unstable. It put in the right order all ten pairs that differ only in amount, and whose measured values differ by over 20%. None had interstitials or exchanged atoms, and none was of NiAl, TiN, Ru, Mo, Rh or Ir.", "doubts": ["The perfect crystal should give zero, but gives 0.098 µΩ·cm in r²SCAN, 0.1 µΩ·cm in PBEsol and 0.1 µΩ·cm in LDA, as the fit can take low transitions between a crystal's own bands for scattering. This value may be too high by about as much.", "Spin–orbit coupling, which these values lack, raised the resistivity of a lone defect of their sort by 55% in our other runs.", "Some of these results are doubtful; see the notes after them."], "the methods' range, as % of their mean": 9, "each element's rough share of the states at the Fermi level within the atoms' spheres, in r²SCAN, %": {"Ir": 93, "Ru": 7}, "the first cell": {"vectors, Å": [[3.835, -9.573, 9.574], [3.828, -7.66, -11.488], [13.403, 5.74, 0.005]], "atoms, Å": [["Ru", 17.24, -11.49, -1.91], ["Ru", 9.57, -7.66, -5.74], ["Ru", 11.5, -11.5, 0.02], ["Ru", 15.32, -7.66, 0.0], ["Ru", 13.39, -11.5, 1.91], ["Ru", 7.67, -3.81, -7.67], ["Ru", 5.75, -9.58, -3.83], ["Ru", 15.32, 0.0, -3.82], ["Ru", 15.32, 0.0, 0.0], ["Ru", 7.66, -1.92, -1.92], ["Ru", 7.67, -3.83, 3.84], ["Ru", 9.57, -3.83, 5.74], ["Ir", 17.23, -3.84, -9.57], ["Ir", 17.24, -5.75, -7.65], ["Ir", 17.24, -7.66, -5.74], ["Ir", 15.32, -11.49, -3.82], ["Ir", 17.23, -9.59, -3.81], ["Ir", 19.15, -7.66, -3.83], ["Ir", 15.33, -13.4, -1.91], ["Ir", 19.14, -9.58, -1.91], ["Ir", 11.49, -5.75, -9.56], ["Ir", 13.4, -3.82, -9.58], ["Ir", 15.3, -1.92, -9.58], ["Ir", 9.59, -9.58, -7.65], ["Ir", 11.48, -7.67, -7.65], ["Ir", 13.4, -5.75, -7.65], ["Ir", 15.31, -3.83, -7.66], ["Ir", 9.59, -11.49, -5.75], ["Ir", 11.49, -9.59, -5.75], ["Ir", 13.4, -7.67, -5.74], ["Ir", 15.32, -5.75, -5.74], ["Ir", 17.24, -3.83, -5.73], ["Ir", 9.58, -13.4, -3.83], ["Ir", 11.5, -11.49, -3.83], ["Ir", 13.41, -9.59, -3.83], ["Ir", 15.32, -7.67, -3.82], ["Ir", 17.24, -5.74, -3.82], ["Ir", 9.58, -15.31, -1.91], ["Ir", 11.49, -13.39, -1.9], ["Ir", 13.4, -11.49, -1.9], ["Ir", 15.32, -9.58, -1.9], ["Ir", 17.23, -7.66, -1.9], ["Ir", 15.32, -11.49, 0.01], ["Ir", 17.22, -9.58, 0.0], ["Ir", 19.15, -7.67, 0.01], ["Ir", 5.74, -7.66, -9.57], ["Ir", 7.66, -5.73, -9.56], ["Ir", 9.56, -3.81, -9.56], ["Ir", 5.75, -9.57, -7.65], ["Ir", 7.67, -7.66, -7.65], ["Ir", 9.56, -5.74, -7.65], ["Ir", 11.47, -3.82, -7.66], ["Ir", 13.4, -1.92, -7.65], ["Ir", 15.31, -0.01, -7.65], ["Ir", 5.75, -11.48, -5.73], ["Ir", 7.66, -9.57, -5.74], ["Ir", 11.48, -5.76, -5.74], ["Ir", 13.4, -3.83, -5.74], ["Ir", 15.32, -1.91, -5.73], ["Ir", 7.65, -11.48, -3.83], ["Ir", 9.58, -9.57, -3.84], ["Ir", 11.48, -7.66, -3.84], ["Ir", 13.4, -5.75, -3.83], ["Ir", 15.32, -3.83, -3.83], ["Ir", 7.66, -13.4, -1.91], ["Ir", 9.58, -11.49, -1.9], ["Ir", 11.49, -9.58, -1.91], ["Ir", 13.41, -7.66, -1.9], ["Ir", 15.32, -5.76, -1.9], ["Ir", 17.24, -3.83, -1.92], ["Ir", 7.66, -15.32, 0.0], ["Ir", 9.6, -13.39, 0.01], ["Ir", 13.41, -9.59, 0.01], ["Ir", 17.23, -5.76, 0.0], ["Ir", 15.31, -9.57, 1.91], ["Ir", 17.23, -7.66, 1.91], ["Ir", 3.83, -7.66, -7.65], ["Ir", 5.75, -5.74, -7.66], ["Ir", 5.75, -7.67, -5.73], ["Ir", 7.67, -5.75, -5.75], ["Ir", 9.56, -3.82, -5.76], ["Ir", 11.48, -1.92, -5.75], ["Ir", 13.41, 0.0, -5.73], ["Ir", 7.66, -7.67, -3.84], ["Ir", 9.57, -5.75, -3.83], ["Ir", 11.48, -3.84, -3.83], ["Ir", 13.41, -1.91, -3.82], ["Ir", 5.75, -11.48, -1.92], ["Ir", 7.66, -9.57, -1.92], ["Ir", 9.58, -7.66, -1.91], ["Ir", 11.49, -5.75, -1.91], ["Ir", 13.41, -3.83, -1.91], ["Ir", 15.32, -1.9, -1.91], ["Ir", 7.67, -11.49, 0.0], ["Ir", 9.59, -9.58, 0.0], ["Ir", 11.49, -7.67, 0.0], ["Ir", 13.41, -5.76, 0.0], ["Ir", 15.32, -3.83, 0.01], ["Ir", 7.67, -13.41, 1.92], ["Ir", 9.6, -11.5, 1.91], ["Ir", 11.51, -9.6, 1.91], ["Ir", 13.41, -7.67, 1.91], ["Ir", 15.32, -5.76, 1.91], ["Ir", 17.23, -3.83, 1.92], ["Ir", 13.41, -9.59, 3.82], ["Ir", 15.32, -7.66, 3.83], ["Ir", 17.24, -5.75, 3.83], ["Ir", 3.83, -5.75, -5.73], ["Ir", 5.75, -3.83, -5.75], ["Ir", 7.67, -1.93, -5.76], ["Ir", 3.83, -7.66, -3.83], ["Ir", 5.75, -5.74, -3.83], ["Ir", 7.66, -3.82, -3.83], ["Ir", 9.56, -1.92, -3.82], ["Ir", 11.48, 0.0, -3.83], ["Ir", 13.41, 1.9, -3.82], ["Ir", 5.74, -7.67, -1.92], ["Ir", 7.66, -5.75, -1.92], ["Ir", 9.57, -3.82, -1.91], ["Ir", 11.49, -1.92, -1.91], ["Ir", 13.42, 0.0, -1.91], ["Ir", 5.75, -9.58, 0.0], ["Ir", 7.66, -7.66, 0.0], ["Ir", 9.57, -5.75, 0.0], ["Ir", 11.49, -3.83, 0.0], ["Ir", 13.41, -1.91, 0.0], ["Ir", 5.75, -11.49, 1.91], ["Ir", 7.66, -9.57, 1.92], ["Ir", 9.58, -7.66, 1.91], ["Ir", 11.49, -5.75, 1.92], ["Ir", 13.41, -3.83, 1.91], ["Ir", 15.32, -1.91, 1.91], ["Ir", 7.66, -11.49, 3.83], ["Ir", 9.58, -9.58, 3.83], ["Ir", 11.49, -7.66, 3.84], ["Ir", 13.4, -5.75, 3.83], ["Ir", 15.32, -3.83, 3.84], ["Ir", 13.41, -7.67, 5.75], ["Ir", 15.32, -5.74, 5.75], ["Ir", 17.24, -3.83, 5.75], ["Ir", 1.92, -3.84, -5.73], ["Ir", 3.82, -3.84, -3.82], ["Ir", 5.75, -1.91, -3.82], ["Ir", 7.66, -0.01, -3.82], ["Ir", 3.81, -5.75, -1.92], ["Ir", 5.75, -3.83, -1.92], ["Ir", 9.57, -0.01, -1.91], ["Ir", 11.49, 1.91, -1.91], ["Ir", 13.4, 3.82, -1.91], ["Ir", 3.82, -7.65, 0.0], ["Ir", 5.75, -5.74, 0.01], ["Ir", 7.66, -3.82, -0.01], ["Ir", 9.57, -1.92, 0.0], ["Ir", 11.49, 0.0, 0.01], ["Ir", 13.42, 1.9, 0.0], ["Ir", 5.75, -7.66, 1.92], ["Ir", 7.66, -5.74, 1.93], ["Ir", 9.57, -3.83, 1.93], ["Ir", 11.49, -1.92, 1.92], ["Ir", 13.41, 0.0, 1.91], ["Ir", 5.75, -9.58, 3.83], ["Ir", 7.66, -7.66, 3.83], ["Ir", 9.57, -5.73, 3.84], ["Ir", 11.48, -3.83, 3.84], ["Ir", 13.4, -1.92, 3.83], ["Ir", 15.32, -0.01, 3.83], ["Ir", 5.75, -11.49, 5.74], ["Ir", 7.67, -9.57, 5.75], ["Ir", 9.58, -7.66, 5.75], ["Ir", 11.48, -5.74, 5.75], ["Ir", 13.4, -3.83, 5.75], ["Ir", 15.32, -1.92, 5.75], ["Ir", 11.49, -7.66, 7.66], ["Ir", 13.41, -5.74, 7.67], ["Ir", 15.31, -3.83, 7.67], ["Ir", 1.92, -3.85, -1.91], ["Ir", 3.83, -1.92, -1.91], ["Ir", 5.75, -0.01, -1.91], ["Ir", 3.82, -3.84, 0.0], ["Ir", 5.76, -1.91, 0.0], ["Ir", 7.66, -0.01, -0.01], ["Ir", 9.57, 1.91, 0.0], ["Ir", 11.48, 3.84, 0.0], ["Ir", 3.83, -5.74, 1.91], ["Ir", 5.75, -3.83, 1.92], ["Ir", 7.66, -1.93, 1.93], ["Ir", 9.58, 0.0, 1.91], ["Ir", 11.49, 1.91, 1.92], ["Ir", 3.83, -7.66, 3.83], ["Ir", 5.76, -5.73, 3.84], ["Ir", 9.57, -1.93, 3.84], ["Ir", 11.49, 0.0, 3.84], ["Ir", 5.74, -7.66, 5.75], ["Ir", 7.67, -5.73, 5.74], ["Ir", 11.48, -1.93, 5.75], ["Ir", 5.75, -9.58, 7.66], ["Ir", 7.66, -7.66, 7.66], ["Ir", 9.58, -5.74, 7.66], ["Ir", 1.92, -1.91, 0.0], ["Ir", 3.83, 0.0, 0.0], ["Ir", 5.74, 1.91, 0.01], ["Ir", 1.92, -3.84, 1.91], ["Ir", 3.83, -1.91, 1.92], ["Ir", 5.75, 0.0, 1.92], ["Ir", 3.84, -3.83, 3.83], ["Ir", 3.84, -5.74, 5.74], ["Ir", 3.83, -7.66, 7.66], ["Ir", 21.06, -11.49, -1.91]]}, "notes_on_the_results": {"doubts": ["In r²SCAN, PBEsol and LDA a higher range of η moves the value by over 20%."]}, "run_times": ["relaxations with the learned potential PET-MAD, and not DFT, 4 runs (208 atoms): 22 to 32 s each on 4 vCPUs (AMD EPYC, Intel Xeon).", "PBEsol relaxation, in VASP, 4 runs (208 atoms): 1,807 to 2,694 s each on 32 vCPUs (AMD EPYC, Intel Xeon).", "r²SCAN single point with optical matrix elements, in VASP, 6 runs (208 atoms): 3,081 to 7,043 s each on 32 vCPUs (AMD EPYC, Intel Xeon).", "PBEsol single point with optical matrix elements, in VASP, 6 runs (208 atoms): 2,370 to 9,413 s each on 32 vCPUs (AMD EPYC, Intel Xeon).", "LDA single point with optical matrix elements, in VASP, 6 runs (208 atoms): 1,721 to 5,833 s each on 32 vCPUs (AMD EPYC, Intel Xeon)."]}